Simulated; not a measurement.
{"defect": "a vacancy of In", "place": "5.1 Å into the In₀.₅Ga₀.₅As from interface 1, the (001) interface of In₀.₅Ga₀.₅As under In₀.₅Al₀.₅As", "stack": "In₀.₅Al₀.₅As on In₀.₅Ga₀.₅As(001)", "series": ["the In vacancy in a stack of In₀.₅Al₀.₅As on In₀.₅Ga₀.₅As(001), by its depth at interface 1, the (001) interface of In₀.₅Ga₀.₅As under In₀.₅Al₀.₅As"], "model": "The clean cell has 192 atoms and is 11.8 × 11.8 Å in the plane. It repeats 19 Å of In₀.₅Ga₀.₅As and 16 Å of In₀.₅Al₀.₅As, with no vacuum. The cell is a coherent (001) superlattice of 19 Å of In₀.₅Ga₀.₅As and 16 Å of In₀.₅Al₀.₅As, with InP's r²SCAN lattice constant in the plane (a = 5.907 Å). The In₀.₅Ga₀.₅As is stretched by 0.3%. The In₀.₅Al₀.₅As is stretched by 0.3%. An alloy is ordered, so that each site's four neighbours have their sublattice's mean composition, and its band edges differ somewhat from a random one's. It was built from the ideal lattices, and r²SCAN relaxed its atoms and its period.", "method": "Plane-wave PAW DFT in our DFT code, with waves that fade out about a cutoff of 510 eV and end at 561, the one k-point (¼, ¼, ¼) and 0.01 eV of Gaussian smearing. The meta-GGA r²SCAN and the screened hybrid HSE06 each relaxed all the atoms, at a fixed lattice. The learned potential PET-MAD, which knows no charge, relaxed 68 starts near this site and proposed 31 forms. Rough neutral single points, and then the relaxed states' orbitals, suggested which charges could be stable with the Fermi level between about -0.2 and 1.2 eV on HSE06's scale below. No charge past ±4 was tried, nor past ±2 in a cell that differs from the clean one only by an O atom or an added H. r²SCAN relaxed the likeliest forms, and some that were built by rule, with the charge +3, +2, +1, 0, −1, −2 or −3. In each charge that it held, it also relaxed any new form among the lowest two that another learned potential found from those forms and 32 or more distortions. That search had two rounds, whose starts and forms are counted together, repeats included. The second had more and other distortions, and handed up to twice as many forms to r²SCAN. HSE06 relaxed the lowest of them and further starts, with the charge +3, +2, +1, 0, −1, −2 or −3. Each charge's lowest state was then solved again, in every functional, with a free spin and a search for lower electronic states. A charge counts only if it stays at the defect. Its periodic images are removed by this study's own solution of Komsa and Pasquarello's model, with a Gaussian charge and a fitted dipole between layers of calculated permittivity, lined up at the far atoms. As a check, HSE06 relaxed each state again in a cell of twice the area, without that search. A layer's band edges are calculated apart, in the same functional on a k-mesh, and lined up by the potential at its inner atoms. They are the bulk material's, and lack a thin layer's confinement, though a monolayer's are those of the lone sheet. A crystal's have r²SCAN's shift from spin–orbit coupling, which nothing else has, and a glass's lie in the tails of its bands. No energy has vibrations or temperature.", "known_errors": "Against 10 measured levels of dangling bonds at Si and SiC under SiO₂, HSE06 was 0.58 eV off on average (28% of the gap). That failed our check, as it did no better between like cases than predicting no change. On Si its +1/0 levels were on average 0.31 eV too low (28%), and its 0/−1 levels 0.13 eV too high (12%). On SiC those of a C adatom over a second-layer C, which may not be the measured centre, were 2.01 eV too high (62%). Against 46 measured levels of main-group defects in bulk crystals, placed in the middle of such stacks' channels, HSE06 gave a value for 43, and was 0.13 eV off on average (7% of the gap). That missed our marks, but beat predicting no change between like cases. Against 24 measured levels of transition metals placed likewise, HSE06 was 0.18 eV off on average (13% of the gap). That passed our check. Against 7 measured valence offsets of heterojunctions, HSE06 was 0.12 eV off on average (23% of their size). That missed our marks, but beat predicting no change between like cases. HSE06's isotropic hyperfine couplings were a median of 22% from 9 measured ones. That missed our marks, but beat predicting no change between like cases. This stack's HSE06 barrier for holes from In₀.₅Ga₀.₅As into In₀.₅Al₀.₅As, as a mean over its interfaces, is 0.00 eV (1%) over the median of 2 laboratories' measurements. A 4×4 k-mesh moved r²SCAN's formation energies of seven defects by up to 0.03 eV (about 1%) in a stack on Si that is 12 Å wide, and a Si vacancy's by 0.18 eV (about 5%) in one of 11 Å. The search for forms had one round unless the method says two, and it can miss a lower one, above all in a glass. After one round, a harder search put some charge over 0.1 eV lower in r²SCAN in 18 of 70 random defects, by 0.55 eV on average (19% of those formation energies) and up to 1.3. After two, a third round did so in 8 of 50 others, by 0.47 eV on average (23% of those formation energies) and up to 1.0. A state with fewer than two unpaired electrons had our DFT code's light search for lower electronic states, and its standard one lowered none of 180 such states. In 139 defects, VASP's r²SCAN levels on the same structures differed by 0.02 eV on average (0.8% of the first layer's HSE06 gap).", "notes": ["In HSE06's charge +3, +2, +1 and 0 a neighbouring As has moved into the vacant site and left its own, which makes another defect. So a level between such a charge and another joins two different defects.", "A cell of twice the area moves HSE06's energy of charge +1 by +0.16 eV, so the values aren't converged to better than that.", "At a level outside the gap of In₀.₅Ga₀.₅As, one of the two charges would in time give its carrier to those bands. It stays at the defect here, since this thin cell's gap is wider or its own atoms hold it."], "conventions": "Edges, levels and orbitals count from each functional's own valence edge of In₀.₅Ga₀.₅As, where that layer comes nearest to the defect. A formation energy has the Fermi level there, and exchanges atoms with tetragonal In. A solid element has its r²SCAN structure, a dense k-mesh, and no spin unless it's Cr, Mn, Fe, Co or Ni. A hybrid's energy for a metal is a doubtful zero, as the program often warned there of an unstable state, and its search lowered Co and Ni by 0.1 to 0.3 eV an atom. Atoms keep their numbers in the clean stack. The near atoms' places count from the defect's centre, with z across the layers. Each is at its periodic image nearest that, so a bond may cross the cell's edge. An IAO charge is an atom's charge in our DFT code's intrinsic atomic orbitals. A distortion includes any shift of whole layers against each other, which so small a cell can exaggerate.", "the_site_in_the_clean_stack_in_HSE06": {"atoms": [{"atom": "In76", "bonds_angstrom": ["As 2.619", "As 2.619", "As 2.621", "As 2.621"], "bond_angles_degrees": [105.3, 105.3, 111.3, 111.3, 111.4, 112.4], "iao_charge": 0.24}], "distances_between_its_neighbours_angstrom": [4.16, 4.16, 4.33, 4.33, 4.33, 4.35]}, "band_edges_eV": {"HSE06": {"In₀.₅Ga₀.₅As": {"valence": 0.0, "conduction": 0.51}, "In₀.₅Al₀.₅As": {"valence": -0.22, "conduction": 1.11}}, "HISS": {"In₀.₅Ga₀.₅As": {"valence": 0.0, "conduction": 0.83}, "In₀.₅Al₀.₅As": {"valence": -0.24, "conduction": 1.46}}, "TASK": {"In₀.₅Ga₀.₅As": {"valence": 0.0, "conduction": 0.82}, "In₀.₅Al₀.₅As": {"valence": -0.26, "conduction": 1.62}}, "r²SCAN": {"In₀.₅Ga₀.₅As": {"valence": 0.0, "conduction": 0.19}, "In₀.₅Al₀.₅As": {"valence": -0.22, "conduction": 0.85}}, "G₀W₀ from HSE06, in the bulk crystal, on HSE06's scale, with no like correction to the defect's levels": {"known_error": "G₀W₀'s edges aren't shown to be better than the hybrids'. It has no vertex terms or vibrations, its gap of Si is 1.41 eV, or 26% over the 1.12 measured at room temperature, and a start from r²SCAN made seven crystals' gaps 6 to 15% narrower.", "In₀.₅Ga₀.₅As": {"valence": -0.54, "conduction": 0.13}, "In₀.₅Al₀.₅As": {"valence": -0.81, "conduction": 0.78}}}, "lowest held charges as the Fermi level rises through the gap of In₀.₅Ga₀.₅As": {"HSE06": ["+3", "+1", "−2"], "HISS": ["+3", "+1", "−2", "−3"], "TASK": ["+1", "−1", "−2", "−3"], "r²SCAN": ["+1"]}, "charge_transition_levels": [{"charges": "+3/+2", "eV": {"HSE06": 0.26, "TASK": 0.12, "r²SCAN": 0.01}, "against In₀.₅Ga₀.₅As": {"in the gap": ["HSE06", "HISS", "TASK", "r²SCAN"]}, "in_HSE06": {"both_charges_can_be_the_lowest": false, "mass_weighted_distortion_angstrom_root_u": 30.3, "note": "The two charges differ in their bonds, so the distortion and any relaxation energy include that rebonding, which may have a barrier.", "from the edges of In₀.₅Ga₀.₅As, eV": {"over_valence": 0.26, "under_conduction": 0.26}, "from the edges of In₀.₅Al₀.₅As, eV": {"over_valence": 0.48, "under_conduction": 0.85}, "at the fixed atoms of charge +3": {"vertical_level_eV": 0.79, "relaxation_energy_eV": 0.53}, "eV in a cell of twice the area": 0.29}}, {"charges": "+3/+1", "eV": {"HSE06": 0.01, "HISS": 0.22, "TASK": -0.13, "r²SCAN": -0.21}, "against In₀.₅Ga₀.₅As": {"in the gap": ["HSE06", "HISS"], "under the valence edge": ["TASK", "r²SCAN"]}, "in_HSE06": {"both_charges_can_be_the_lowest": true, "mass_weighted_distortion_angstrom_root_u": 33.0, "note": "The two charges differ in their bonds, so the distortion and any relaxation energy include that rebonding, which may have a barrier.", "from the edges of In₀.₅Ga₀.₅As, eV": {"over_valence": 0.01, "under_conduction": 0.5}, "from the edges of In₀.₅Al₀.₅As, eV": {"over_valence": 0.23, "under_conduction": 1.1}, "eV in a cell of twice the area": 0.07}}, {"charges": "+2/+1", "eV": {"HSE06": -0.24, "HISS": 0.01, "TASK": -0.37, "r²SCAN": -0.42}, "against In₀.₅Ga₀.₅As": {"under the valence edge": ["HSE06", "TASK", "r²SCAN"], "in the gap": ["HISS"]}, "in_HSE06": {"both_charges_can_be_the_lowest": false, "mass_weighted_distortion_angstrom_root_u": 11.4, "note": "The two charges differ in their bonds, so the distortion and any relaxation energy include that rebonding, which may have a barrier.", "from the edges of In₀.₅Ga₀.₅As, eV": {"over_valence": -0.24, "under_conduction": 0.75}, "from the edges of In₀.₅Al₀.₅As, eV": {"over_valence": -0.01, "under_conduction": 1.35}, "at the fixed atoms of charge +2": {"vertical_level_eV": 0.42, "relaxation_energy_eV": 0.65}, "eV in a cell of twice the area": -0.15}}, {"charges": "+1/0", "eV": {"HSE06": 0.8, "HISS": 1.04, "TASK": 0.73, "r²SCAN": 0.52}, "against In₀.₅Ga₀.₅As": {"over the conduction edge": ["HSE06", "HISS", "r²SCAN"], "in the gap": ["TASK"]}, "in_HSE06": {"both_charges_can_be_the_lowest": false, "mass_weighted_distortion_angstrom_root_u": 7.7, "from the edges of In₀.₅Ga₀.₅As, eV": {"over_valence": 0.8, "under_conduction": -0.28}, "from the edges of In₀.₅Al₀.₅As, eV": {"over_valence": 1.02, "under_conduction": 0.32}, "at the fixed atoms of charge +1": {"vertical_level_eV": 1.08, "relaxation_energy_eV": 0.28}, "at the fixed atoms of charge 0": {"vertical_level_eV": 0.3, "relaxation_energy_eV": 0.49}, "eV in a cell of twice the area": 0.77}}, {"charges": "+1/−2", "eV": {"HSE06": 0.49, "HISS": 0.62, "TASK": 0.31, "r²SCAN": 0.23}, "against In₀.₅Ga₀.₅As": {"in the gap": ["HSE06", "HISS", "TASK"], "over the conduction edge": ["r²SCAN"]}, "in_HSE06": {"both_charges_can_be_the_lowest": true, "mass_weighted_distortion_angstrom_root_u": 23.3, "note": "The two charges differ in their bonds, so the distortion and any relaxation energy include that rebonding, which may have a barrier.", "from the edges of In₀.₅Ga₀.₅As, eV": {"over_valence": 0.49, "under_conduction": 0.03}, "from the edges of In₀.₅Al₀.₅As, eV": {"over_valence": 0.71, "under_conduction": 0.62}, "eV in a cell of twice the area": 0.45}}, {"charges": "0/−1", "eV": {"HSE06": 0.3, "HISS": 0.26, "TASK": -0.14, "r²SCAN": -0.04}, "against In₀.₅Ga₀.₅As": {"in the gap": ["HSE06", "HISS"], "under the valence edge": ["TASK", "r²SCAN"]}, "in_HSE06": {"both_charges_can_be_the_lowest": false, "mass_weighted_distortion_angstrom_root_u": 22.5, "note": "The two charges differ in their bonds, so the distortion and any relaxation energy include that rebonding, which may have a barrier.", "from the edges of In₀.₅Ga₀.₅As, eV": {"over_valence": 0.3, "under_conduction": 0.21}, "from the edges of In₀.₅Al₀.₅As, eV": {"over_valence": 0.53, "under_conduction": 0.81}, "at the fixed atoms of charge 0": {"vertical_level_eV": 0.89, "relaxation_energy_eV": 0.59}, "eV in a cell of twice the area": 0.24}}, {"charges": "−1/−2", "eV": {"HSE06": 0.36, "HISS": 0.55, "TASK": 0.33, "r²SCAN": 0.2}, "against In₀.₅Ga₀.₅As": {"in the gap": ["HSE06", "HISS", "TASK"], "over the conduction edge": ["r²SCAN"]}, "in_HSE06": {"both_charges_can_be_the_lowest": false, "mass_weighted_distortion_angstrom_root_u": 3.8, "from the edges of In₀.₅Ga₀.₅As, eV": {"over_valence": 0.36, "under_conduction": 0.15}, "from the edges of In₀.₅Al₀.₅As, eV": {"over_valence": 0.58, "under_conduction": 0.75}, "at the fixed atoms of charge −1": {"vertical_level_eV": 0.54, "relaxation_energy_eV": 0.18}, "at the fixed atoms of charge −2": {"vertical_level_eV": 0.2, "relaxation_energy_eV": 0.17}, "eV in a cell of twice the area": 0.34}}, {"charges": "−2/−3", "eV": {"HSE06": 0.6, "HISS": 0.82, "TASK": 0.6, "r²SCAN": 0.43}, "against In₀.₅Ga₀.₅As": {"over the conduction edge": ["HSE06", "r²SCAN"], "in the gap": ["HISS", "TASK"]}, "in_HSE06": {"both_charges_can_be_the_lowest": true, "mass_weighted_distortion_angstrom_root_u": 4.2, "from the edges of In₀.₅Ga₀.₅As, eV": {"over_valence": 0.6, "under_conduction": -0.09}, "from the edges of In₀.₅Al₀.₅As, eV": {"over_valence": 0.82, "under_conduction": 0.51}, "at the fixed atoms of charge −2": {"vertical_level_eV": 0.89, "relaxation_energy_eV": 0.28}, "at the fixed atoms of charge −3": {"vertical_level_eV": 0.43, "relaxation_energy_eV": 0.17}, "eV in a cell of twice the area": 0.54}}], "U = E(q+1) + E(q−1) − 2E(q), in eV, by q": {"+2": {"HSE06": -0.49, "HISS": -0.44, "TASK": -0.49, "r²SCAN": -0.43}, "+1": {"HSE06": 1.03, "HISS": 1.03, "TASK": 1.1, "r²SCAN": 0.94}, "0": {"HSE06": -0.49, "HISS": -0.78, "TASK": -0.86, "r²SCAN": -0.56}, "−1": {"HSE06": 0.06, "HISS": 0.3, "TASK": 0.47, "r²SCAN": 0.24}, "−2": {"HSE06": 0.24, "HISS": 0.27, "TASK": 0.27, "r²SCAN": 0.23}}, "charge_states": [{"charge": "+3", "formation_energy_eV": {"HSE06": 2.78, "HISS": 2.84, "r²SCAN": 3.48}, "in_HSE06": {"net_spin_moment_mu_B": 0, "atoms": [{"atom": "As85", "bonds_angstrom": {"As70": 2.516, "Ga77": 2.554, "Ga94": 2.557, "In91": 2.671}, "bond_angles_degrees": [105.8, 106.9, 109.5, 110.1, 110.8, 113.5], "iao_charge": -0.05, "iao_charge_in_the_clean_stack": -0.17}, {"atom": "As84", "bonds_angstrom": {"As70": 2.483, "Ga96": 2.538, "Ga80": 2.54, "In92": 2.67}, "bond_angles_degrees": [106.1, 107.0, 107.4, 107.5, 111.1, 117.2], "iao_charge": -0.05, "iao_charge_in_the_clean_stack": -0.17}, {"atom": "As70", "bonds_angstrom": {"As67": 2.48, "As84": 2.483, "As85": 2.516}, "bond_angles_degrees": [103.0, 104.8, 105.2], "iao_charge": 0.08, "iao_charge_in_the_clean_stack": -0.17}, {"atom": "As67", "bonds_angstrom": {"As70": 2.48, "Ga79": 2.53, "Ga64": 2.537, "In59": 2.661}, "bond_angles_degrees": [105.5, 106.8, 107.2, 108.1, 111.5, 117.1], "iao_charge": -0.04, "iao_charge_in_the_clean_stack": -0.17}, {"atom": "In60", "bonds_angstrom": {"As52": 2.559, "As68": 2.566, "As54": 2.568}, "bond_angles_degrees": [114.2, 118.7, 119.4], "iao_charge": 0.37, "iao_charge_in_the_clean_stack": 0.24}, {"atom": "Ga62", "bonds_angstrom": {"As53": 2.403, "As50": 2.412, "As65": 2.42}, "bond_angles_degrees": [116.8, 118.5, 121.1], "iao_charge": 0.25, "iao_charge_in_the_clean_stack": 0.11}, {"atom": "Ga78", "bonds_angstrom": {"As86": 2.401, "As82": 2.411, "As66": 2.42}, "bond_angles_degrees": [116.7, 118.4, 121.2], "iao_charge": 0.23, "iao_charge_in_the_clean_stack": 0.11}], "distances_across_the_defect_angstrom": {"As70–As67": 2.48, "As84–As70": 2.48, "As85–As70": 2.52, "As84–As67": 3.88, "As85–As67": 3.96, "As85–As84": 3.97}, "new_bonds_angstrom": {"As67–As70": 2.48, "As70–As84": 2.48, "As70–As85": 2.52}, "broken_bonds_angstrom": {"In60–As70": 4.35, "Ga62–As70": 4.59, "As70–Ga78": 4.58}, "largest_move_of_a_host_atom_angstrom": {"within 5 Å": 2.48, "beyond": 0.13}, "localised_orbitals": [{"eV": 0.75, "spin": "both", "filling": 0.0, "share_on_the_near_atoms": 0.59, "largest_shares": {"In60": 0.16, "Ga78": 0.09, "As70": 0.08, "Ga62": 0.07}}, {"eV": 1.62, "spin": "both", "filling": 0.0, "share_on_the_near_atoms": 0.45, "largest_shares": {"As70": 0.12, "As84": 0.04, "Ga62": 0.04, "As67": 0.04}}], "included_correction_for_periodic_images_eV": 0.23, "near_atoms_angstrom": {"As70": [-0.02, 0.14, -0.12], "As85": [-1.4, -1.35, 1.36], "As67": [1.51, -1.4, -1.33], "As84": [1.51, 1.35, 1.42], "Ga94": [-2.85, 0.06, 2.92], "Ga77": [-2.88, -2.89, -0.03], "In59": [-0.02, -2.91, -2.9], "Ga64": [2.91, 0.01, -2.9], "Ga80": [2.93, 2.92, 0.01], "In92": [0.0, 2.91, 2.96], "In91": [0.07, -2.91, 2.96], "Ga79": [2.95, -2.93, 0.08], "Ga96": [2.97, -0.05, 2.95], "In60": [0.25, 3.21, -3.18], "Ga62": [-3.27, -0.32, -3.32], "Ga78": [-3.26, 3.34, 0.33], "As82": [-4.31, 1.49, 1.46], "As65": [-4.33, -1.45, -1.46], "As52": [1.58, 1.43, -4.45], "As68": [1.61, 4.48, -1.41], "As86": [-1.54, 4.51, 1.54], "As53": [-1.57, -1.54, -4.5], "As50": [-4.35, 1.52, -4.43], "As66": [-4.36, 4.48, -1.49], "As54": [-1.67, 4.41, -4.4]}}, "change of HSE06's formation energy in a cell of twice the area, eV": 0.04}, {"charge": "+2", "formation_energy_eV": {"HSE06": 3.04, "HISS": 3.28, "r²SCAN": 3.48}, "in_HSE06": {"net_spin_moment_mu_B": 1, "atoms": [{"atom": "As85", "bonds_angstrom": {"As84": 2.482, "As67": 2.497, "As70": 2.546}, "bond_angles_degrees": [102.7, 104.6, 104.9], "iao_charge": 0.11, "iao_charge_in_the_clean_stack": -0.17}, {"atom": "As84", "bonds_angstrom": {"As85": 2.482, "Ga80": 2.522, "Ga96": 2.536, "In92": 2.664}, "bond_angles_degrees": [105.6, 105.9, 106.3, 108.2, 112.6, 117.5], "iao_charge": -0.06, "iao_charge_in_the_clean_stack": -0.17}, {"atom": "As70", "bonds_angstrom": {"Ga78": 2.544, "As85": 2.546, "Ga62": 2.549, "In60": 2.658}, "bond_angles_degrees": [106.1, 106.1, 110.0, 110.6, 110.8, 113.0], "iao_charge": -0.06, "iao_charge_in_the_clean_stack": -0.17}, {"atom": "As67", "bonds_angstrom": {"As85": 2.497, "Ga64": 2.533, "Ga79": 2.538, "In59": 2.659}, "bond_angles_degrees": [105.2, 106.4, 107.3, 107.5, 112.3, 117.4], "iao_charge": -0.05, "iao_charge_in_the_clean_stack": -0.17}, {"atom": "In91", "bonds_angstrom": {"As99": 2.648, "As83": 2.65, "As101": 2.658}, "bond_angles_degrees": [101.1, 106.9, 107.0], "iao_charge": 0.13, "iao_charge_in_the_clean_stack": 0.24}, {"atom": "Ga77", "bonds_angstrom": {"As69": 2.411, "As81": 2.42, "As65": 2.428}, "bond_angles_degrees": [115.8, 117.9, 120.0], "iao_charge": 0.21, "iao_charge_in_the_clean_stack": 0.11}, {"atom": "Ga94", "bonds_angstrom": {"As102": 2.408, "As97": 2.415, "As82": 2.427}, "bond_angles_degrees": [115.9, 117.7, 120.2], "iao_charge": 0.21, "iao_charge_in_the_clean_stack": 0.11}], "distances_across_the_defect_angstrom": {"As85–As84": 2.48, "As85–As67": 2.5, "As85–As70": 2.55, "As84–As67": 3.89, "As84–As70": 3.98, "As70–As67": 4.0}, "new_bonds_angstrom": {"As67–As85": 2.5, "As70–As85": 2.55, "As84–As85": 2.48}, "broken_bonds_angstrom": {"Ga77–As85": 4.51, "As85–In91": 3.74, "As85–Ga94": 4.49}, "largest_move_of_a_host_atom_angstrom": {"within 5 Å": 2.47, "beyond": 0.11}, "hirshfeld_spins": {"In91": 0.34, "As101": 0.07, "Ga77": 0.05}, "hyperfine_couplings_MHz": [{"atom": "In91", "isotope": "In-115", "isotropic": 2160.1, "principal_values": [2062.8, 2067.3, 2350.2]}, {"atom": "As85", "isotope": "As-75", "isotropic": 696.3, "principal_values": [680.3, 703.3, 705.5]}, {"atom": "As70", "isotope": "As-75", "isotropic": 83.9, "principal_values": [68.3, 68.6, 114.9]}, {"atom": "As101", "isotope": "As-75", "isotropic": 63.1, "principal_values": [37.6, 40.0, 111.9]}], "localised_orbitals": [{"eV": -0.25, "spin": "up", "filling": 1.0, "share_on_the_near_atoms": 0.49, "largest_shares": {"In91": 0.25, "As101": 0.07, "As85": 0.04, "Ga77": 0.04}}, {"eV": 0.41, "spin": "down", "filling": 0.0, "share_on_the_near_atoms": 0.56, "largest_shares": {"In91": 0.21, "Ga77": 0.07, "Ga94": 0.06, "As85": 0.06}}, {"eV": 1.02, "spin": "up", "filling": 0.0, "share_on_the_near_atoms": 0.51, "largest_shares": {"As85": 0.12, "Ga77": 0.08, "As70": 0.06, "Ga78": 0.06}}, {"eV": 1.07, "spin": "down", "filling": 0.0, "share_on_the_near_atoms": 0.48, "largest_shares": {"As85": 0.11, "Ga77": 0.07, "As70": 0.06, "Ga78": 0.05}}], "included_correction_for_periodic_images_eV": 0.12, "near_atoms_angstrom": {"As85": [0.0, -0.14, 0.15], "As70": [-1.4, 1.36, -1.36], "As84": [1.52, 1.41, 1.33], "As67": [1.54, -1.35, -1.4], "In91": [-0.14, -2.81, 2.77], "Ga62": [-2.85, -0.05, -2.92], "Ga78": [-2.87, 2.91, 0.02], "Ga96": [2.89, -0.02, 2.91], "In92": [-0.01, 2.93, 2.89], "In59": [0.0, -2.91, -2.92], "In60": [0.07, 2.92, -2.93], "Ga79": [2.92, -2.95, 0.0], "Ga80": [2.96, 2.94, -0.08], "Ga64": [2.97, 0.05, -2.95], "Ga94": [-3.21, 0.28, 3.26], "Ga77": [-3.19, -3.3, -0.27], "As65": [-4.28, -1.47, -1.44], "As82": [-4.31, 1.47, 1.45], "As99": [1.51, -1.48, 4.35], "As83": [1.54, -4.39, 1.47], "As102": [-1.55, 1.53, 4.48], "As69": [-1.54, -4.52, -1.53], "As101": [-1.61, -4.37, 4.34], "As97": [-4.36, -1.5, 4.42], "As81": [-4.36, -4.47, 1.49]}}, "change of HSE06's formation energy in a cell of twice the area, eV": 0.07, "higher_forms_without_the_electronic_search": {"HSE06": [{"eV_higher": 0.08, "net_spin_moment_mu_B": 1, "new_bonds_angstrom": {"As67–As70": 2.49, "As70–As84": 2.49, "As70–As85": 2.54}, "broken_bonds_angstrom": {"In60–As70": 3.72, "Ga62–As70": 4.54, "As70–Ga78": 4.51}}], "r²SCAN": [{"eV_higher": 0.08, "net_spin_moment_mu_B": 1, "new_bonds_angstrom": {"As67–As70": 2.5, "As70–As84": 2.5, "As70–As85": 2.56}, "broken_bonds_angstrom": {"In60–As70": 3.67, "Ga62–As70": 4.53, "As70–Ga78": 4.49}}]}}, {"charge": "+1", "formation_energy_eV": {"HSE06": 2.81, "HISS": 3.29, "r²SCAN": 3.06}, "in_HSE06": {"net_spin_moment_mu_B": 0, "atoms": [{"atom": "As85", "bonds_angstrom": {"As84": 2.468, "As67": 2.495, "As70": 2.521}, "bond_angles_degrees": [103.6, 105.0, 105.8], "iao_charge": 0.12, "iao_charge_in_the_clean_stack": -0.17}, {"atom": "As84", "bonds_angstrom": {"As85": 2.468, "Ga80": 2.512, "Ga96": 2.536, "In92": 2.669}, "bond_angles_degrees": [103.3, 105.3, 105.7, 109.7, 114.3, 117.5], "iao_charge": -0.06, "iao_charge_in_the_clean_stack": -0.17}, {"atom": "As70", "bonds_angstrom": {"As85": 2.521, "Ga62": 2.552, "Ga78": 2.56, "In60": 2.654}, "bond_angles_degrees": [106.9, 108.1, 109.3, 109.5, 110.9, 112.1], "iao_charge": -0.06, "iao_charge_in_the_clean_stack": -0.17}, {"atom": "As67", "bonds_angstrom": {"As85": 2.495, "Ga64": 2.527, "Ga79": 2.551, "In59": 2.665}, "bond_angles_degrees": [103.6, 106.5, 107.2, 109.5, 112.3, 116.8], "iao_charge": -0.06, "iao_charge_in_the_clean_stack": -0.17}, {"atom": "Ga77", "bonds_angstrom": {"As81": 2.506, "As69": 2.506, "As65": 2.601, "In91": 2.961}, "bond_angles_degrees": [99.1, 100.3, 102.4, 103.3, 107.1, 141.6], "iao_charge": 0.01, "iao_charge_in_the_clean_stack": 0.11}, {"atom": "In91", "bonds_angstrom": {"As101": 2.696, "As83": 2.696, "As99": 2.831, "Ga77": 2.961}, "bond_angles_degrees": [88.5, 94.1, 100.4, 103.6, 105.2, 156.9], "iao_charge": 0.15, "iao_charge_in_the_clean_stack": 0.24}, {"atom": "Ga94", "bonds_angstrom": {"As102": 2.407, "As82": 2.417, "As97": 2.417}, "bond_angles_degrees": [115.9, 118.0, 121.4], "iao_charge": 0.23, "iao_charge_in_the_clean_stack": 0.11}], "distances_across_the_defect_angstrom": {"As85–As84": 2.47, "As85–As67": 2.5, "As85–As70": 2.52, "As84–As67": 3.9, "As84–As70": 3.96, "As70–As67": 4.0}, "new_bonds_angstrom": {"As67–As85": 2.5, "As70–As85": 2.52, "Ga77–In91": 2.96, "As84–As85": 2.47}, "broken_bonds_angstrom": {"Ga77–As85": 3.97, "As85–In91": 3.61, "As85–Ga94": 4.59}, "largest_move_of_a_host_atom_angstrom": {"within 5 Å": 2.53, "beyond": 0.23}, "localised_orbitals": [{"eV": 1.05, "spin": "both", "filling": 0.0, "share_on_the_near_atoms": 0.49, "largest_shares": {"As85": 0.09, "Ga77": 0.07, "In91": 0.07, "As70": 0.06}}], "included_correction_for_periodic_images_eV": 0.04, "near_atoms_angstrom": {"As85": [0.05, -0.09, 0.12], "As70": [-1.36, 1.39, -1.36], "As67": [1.57, -1.33, -1.42], "As84": [1.56, 1.46, 1.31], "In91": [-0.52, -2.85, 2.37], "Ga77": [-2.62, -3.03, 0.29], "Ga62": [-2.84, -0.07, -2.84], "Ga96": [2.84, -0.07, 2.88], "Ga78": [-2.83, 2.94, 0.04], "In92": [-0.02, 2.94, 2.86], "In59": [0.02, -2.94, -2.88], "In60": [0.11, 2.93, -2.93], "Ga79": [2.93, -2.95, 0.01], "Ga80": [3.02, 2.95, -0.08], "Ga64": [3.02, 0.05, -2.95], "As65": [-4.08, -1.54, -1.26], "As99": [1.31, -1.58, 4.12], "Ga94": [-3.27, 0.32, 3.27], "As82": [-4.33, 1.5, 1.45], "As83": [1.51, -4.36, 1.46], "As69": [-1.53, -4.47, -1.44], "As102": [-1.57, 1.54, 4.46], "As101": [-1.62, -4.37, 4.31], "As81": [-4.31, -4.45, 1.48], "As97": [-4.38, -1.5, 4.41]}}, "change of HSE06's formation energy in a cell of twice the area, eV": 0.16, "higher_forms_without_the_electronic_search": {"HSE06": [{"eV_higher": 0.19, "net_spin_moment_mu_B": 0, "new_bonds_angstrom": {"As67–As85": 2.49, "As70–As85": 2.53, "As84–As85": 2.48}, "broken_bonds_angstrom": {"Ga77–As85": 4.58, "As85–In91": 3.61, "As85–Ga94": 3.99}}], "r²SCAN": [{"eV_higher": 0.19, "net_spin_moment_mu_B": 0, "new_bonds_angstrom": {"As67–As85": 2.5, "As70–As85": 2.54, "As84–As85": 2.49}, "broken_bonds_angstrom": {"Ga77–As85": 4.56, "As85–In91": 3.56, "As85–Ga94": 3.98}}, {"eV_higher": 0.33, "net_spin_moment_mu_B": 0, "new_bonds_angstrom": {"In60–Ga62": 2.95, "As67–As70": 2.49, "As70–As84": 2.48, "As70–As85": 2.53}, "broken_bonds_angstrom": {"In60–As70": 3.59, "Ga62–As70": 3.99, "As70–Ga78": 4.57}}, {"eV_higher": 0.86, "net_spin_moment_mu_B": 0, "new_bonds_angstrom": {"As70–As85": 2.52, "As84–As85": 2.54}, "broken_bonds_angstrom": {"Ga77–As85": 4.33, "As85–In91": 4.02}}, {"eV_higher": 0.99, "net_spin_moment_mu_B": 0, "new_bonds_angstrom": {"As70–As84": 2.54, "As70–As85": 2.54}, "broken_bonds_angstrom": {"In60–As70": 3.94, "Ga62–As70": 4.26}}]}}, {"charge": "0", "formation_energy_eV": {"HSE06": 3.6, "HISS": 4.33, "r²SCAN": 3.58}, "in_HSE06": {"net_spin_moment_mu_B": 1, "atoms": [{"atom": "As85", "bonds_angstrom": {"As84": 2.474, "As67": 2.495, "As70": 2.521}, "bond_angles_degrees": [103.7, 105.1, 106.3], "iao_charge": 0.13, "iao_charge_in_the_clean_stack": -0.17}, {"atom": "As84", "bonds_angstrom": {"As85": 2.474, "Ga80": 2.513, "Ga96": 2.547, "In92": 2.678}, "bond_angles_degrees": [103.8, 105.5, 105.7, 109.7, 113.8, 117.4], "iao_charge": -0.06, "iao_charge_in_the_clean_stack": -0.17}, {"atom": "As70", "bonds_angstrom": {"As85": 2.521, "Ga62": 2.55, "Ga78": 2.569, "In60": 2.649}, "bond_angles_degrees": [107.6, 108.6, 109.2, 109.3, 110.5, 111.6], "iao_charge": -0.06, "iao_charge_in_the_clean_stack": -0.17}, {"atom": "As67", "bonds_angstrom": {"As85": 2.495, "Ga64": 2.515, "Ga79": 2.559, "In59": 2.662}, "bond_angles_degrees": [103.8, 105.8, 106.2, 109.9, 113.5, 116.6], "iao_charge": -0.06, "iao_charge_in_the_clean_stack": -0.17}, {"atom": "Ga77", "bonds_angstrom": {"As69": 2.5, "As81": 2.505, "As65": 2.575, "In91": 2.975}, "bond_angles_degrees": [98.5, 101.8, 104.9, 107.5, 108.0, 134.3], "iao_charge": 0.0, "iao_charge_in_the_clean_stack": 0.11}, {"atom": "In91", "bonds_angstrom": {"As101": 2.733, "As99": 2.878, "As83": 2.886, "Ga77": 2.975}, "bond_angles_degrees": [81.1, 92.2, 93.3, 99.0, 100.8, 167.0], "iao_charge": 0.13, "iao_charge_in_the_clean_stack": 0.24}, {"atom": "Ga94", "bonds_angstrom": {"As102": 2.468, "As97": 2.488, "As82": 2.541}, "bond_angles_degrees": [104.0, 108.6, 110.7], "iao_charge": 0.03, "iao_charge_in_the_clean_stack": 0.11}], "distances_across_the_defect_angstrom": {"As85–As84": 2.47, "As85–As67": 2.5, "As85–As70": 2.52, "As84–As67": 3.91, "As84–As70": 3.97, "As70–As67": 4.02}, "new_bonds_angstrom": {"As67–As85": 2.5, "As70–As85": 2.52, "Ga77–In91": 2.97, "As84–As85": 2.47}, "broken_bonds_angstrom": {"Ga77–As85": 4.01, "As85–In91": 3.45, "As85–Ga94": 4.09}, "largest_move_of_a_host_atom_angstrom": {"within 5 Å": 2.53, "beyond": 0.22}, "hirshfeld_spins": {"Ga94": 0.23, "Ga77": 0.14, "In91": 0.07, "As102": 0.06}, "hyperfine_couplings_MHz": [{"atom": "Ga94", "isotope": "Ga-69", "isotropic": 968.8, "principal_values": [916.0, 920.0, 1070.6]}, {"atom": "Ga77", "isotope": "Ga-69", "isotropic": 978.1, "principal_values": [948.7, 954.0, 1031.7]}, {"atom": "In91", "isotope": "In-115", "isotropic": -566.9, "principal_values": [-597.8, -587.7, -515.2]}, {"atom": "As69", "isotope": "As-75", "isotropic": 107.1, "principal_values": [91.0, 93.5, 136.9]}], "localised_orbitals": [{"eV": 0.31, "spin": "up", "filling": 1.0, "share_on_the_near_atoms": 0.42, "largest_shares": {"Ga94": 0.17, "Ga77": 0.11, "In91": 0.07, "As102": 0.05}}, {"eV": 0.91, "spin": "down", "filling": 0.0, "share_on_the_near_atoms": 0.46, "largest_shares": {"Ga94": 0.15, "Ga77": 0.13, "In91": 0.08, "As69": 0.04}}, {"eV": 1.32, "spin": "up", "filling": 0.0, "share_on_the_near_atoms": 0.48, "largest_shares": {"As85": 0.12, "As70": 0.09, "Ga78": 0.05, "As67": 0.04}}, {"eV": 1.37, "spin": "down", "filling": 0.0, "share_on_the_near_atoms": 0.45, "largest_shares": {"As85": 0.12, "As70": 0.07, "Ga78": 0.05, "Ga79": 0.04}}], "included_correction_for_periodic_images_eV": -0.01, "near_atoms_angstrom": {"As85": [0.04, -0.1, 0.11], "As70": [-1.38, 1.38, -1.35], "As84": [1.55, 1.45, 1.32], "As67": [1.58, -1.34, -1.42], "In91": [-0.76, -2.54, 2.42], "Ga62": [-2.85, -0.08, -2.84], "Ga96": [2.85, -0.08, 2.89], "Ga77": [-2.68, -3.04, 0.21], "Ga78": [-2.87, 2.9, 0.08], "In59": [0.02, -2.94, -2.86], "In92": [-0.04, 2.92, 2.9], "In60": [0.11, 2.94, -2.9], "Ga79": [2.9, -2.96, 0.06], "Ga94": [-2.82, -0.09, 3.04], "Ga64": [3.02, 0.05, -2.93], "Ga80": [3.01, 2.96, -0.06], "As65": [-4.13, -1.54, -1.3], "As99": [1.32, -1.57, 4.16], "As82": [-4.22, 1.4, 1.52], "As83": [1.4, -4.24, 1.53], "As102": [-1.58, 1.51, 4.46], "As69": [-1.54, -4.5, -1.47], "As101": [-1.62, -4.33, 4.28], "As97": [-4.35, -1.48, 4.41], "As81": [-4.33, -4.46, 1.47]}}, "change of HSE06's formation energy in a cell of twice the area, eV": 0.13, "higher_forms_without_the_electronic_search": {"HSE06": [{"eV_higher": 0.35, "net_spin_moment_mu_B": 1}], "r²SCAN": [{"eV_higher": 0.11, "net_spin_moment_mu_B": 1}, {"eV_higher": 0.17, "net_spin_moment_mu_B": 1, "new_bonds_angstrom": {"In59–Ga79": 2.93, "As67–As70": 2.48, "As67–As84": 2.53, "As67–As85": 2.5}, "broken_bonds_angstrom": {"In59–As67": 3.49, "Ga64–As67": 4.08, "As67–Ga79": 4.05}}, {"eV_higher": 0.54, "net_spin_moment_mu_B": 1, "new_bonds_angstrom": {"As84–As85": 2.6}, "broken_bonds_angstrom": {"Ga77–As85": 4.19}}]}}, {"charge": "−1", "formation_energy_eV": {"HSE06": 3.91, "HISS": 4.58, "r²SCAN": 3.54}, "in_HSE06": {"net_spin_moment_mu_B": 2, "atoms": [{"atom": "As85", "bonds_angstrom": {"Ga77": 2.466, "Ga94": 2.483, "In91": 2.643}, "bond_angles_degrees": [100.0, 100.1, 104.9], "iao_charge": -0.2, "iao_charge_in_the_clean_stack": -0.17}, {"atom": "As84", "bonds_angstrom": {"Ga80": 2.467, "Ga96": 2.482, "In92": 2.645}, "bond_angles_degrees": [100.0, 100.1, 105.0], "iao_charge": -0.2, "iao_charge_in_the_clean_stack": -0.17}, {"atom": "As70", "bonds_angstrom": {"Ga62": 2.486, "Ga78": 2.496, "In60": 2.639}, "bond_angles_degrees": [105.8, 107.7, 112.3], "iao_charge": -0.07, "iao_charge_in_the_clean_stack": -0.17}, {"atom": "As67", "bonds_angstrom": {"Ga64": 2.487, "Ga79": 2.497, "In59": 2.64}, "bond_angles_degrees": [105.9, 107.8, 112.5], "iao_charge": -0.07, "iao_charge_in_the_clean_stack": -0.17}], "distances_across_the_defect_angstrom": {"As84–As67": 3.58, "As85–As70": 3.58, "As85–As84": 3.76, "As85–As67": 3.91, "As84–As70": 3.91, "As70–As67": 4.16}, "largest_move_of_a_host_atom_angstrom": {"within 5 Å": 0.44, "beyond": 0.11}, "hirshfeld_spins": {"As67": 0.48, "As70": 0.48, "As84": 0.12, "As85": 0.12}, "hyperfine_couplings_MHz": [{"atom": "As70", "isotope": "As-75", "isotropic": 178.4, "principal_values": [94.8, 97.7, 342.8]}, {"atom": "As67", "isotope": "As-75", "isotropic": 177.8, "principal_values": [93.9, 96.8, 342.6]}, {"atom": "As84", "isotope": "As-75", "isotropic": 145.7, "principal_values": [127.8, 129.6, 179.7]}, {"atom": "As85", "isotope": "As-75", "isotropic": 144.2, "principal_values": [126.5, 128.3, 177.8]}], "localised_orbitals": [{"eV": -0.41, "spin": "up", "filling": 1.0, "share_on_the_near_atoms": 0.36, "largest_shares": {"As84": 0.09, "As85": 0.06, "As67": 0.05, "As81": 0.04}}, {"eV": -0.17, "spin": "down", "filling": 1.0, "share_on_the_near_atoms": 0.36, "largest_shares": {"As85": 0.11, "As84": 0.1, "As81": 0.02, "As88": 0.02}}, {"eV": 0.53, "spin": "down", "filling": 0.0, "share_on_the_near_atoms": 0.65, "largest_shares": {"As70": 0.17, "As67": 0.15, "As85": 0.08, "As84": 0.07}}, {"eV": 0.73, "spin": "down", "filling": 0.0, "share_on_the_near_atoms": 0.67, "largest_shares": {"As67": 0.24, "As70": 0.22, "As71": 0.04, "As66": 0.04}}], "included_correction_for_periodic_images_eV": 0.03, "near_atoms_angstrom": {"As85": [-1.43, -1.22, 1.16], "As84": [1.43, 1.21, 1.16], "As70": [-1.57, 1.35, -1.33], "As67": [1.58, -1.36, -1.33], "In92": [0.07, 2.8, 2.78], "In91": [-0.07, -2.8, 2.78], "In59": [-0.01, -2.87, -2.8], "In60": [0.0, 2.88, -2.8], "Ga94": [-2.88, -0.06, 2.8], "Ga96": [2.88, 0.05, 2.81], "Ga77": [-2.9, -2.88, 0.08], "Ga80": [2.9, 2.88, 0.08], "Ga62": [-2.96, -0.02, -2.88], "Ga64": [2.96, 0.02, -2.88], "Ga78": [-2.95, 2.92, 0.03], "Ga79": [2.95, -2.93, 0.03], "As65": [-4.33, -1.5, -1.45]}}, "change of HSE06's formation energy in a cell of twice the area, eV": 0.07, "higher_forms_without_the_electronic_search": {"HSE06": [{"eV_higher": 0.26, "net_spin_moment_mu_B": 0}], "r²SCAN": [{"eV_higher": 0.13, "net_spin_moment_mu_B": 0}, {"eV_higher": 0.38, "net_spin_moment_mu_B": 0, "new_bonds_angstrom": {"As67–As85": 2.5, "As70–As85": 2.54, "Ga77–In91": 2.79, "As84–As85": 2.49, "In91–Ga94": 2.77}, "broken_bonds_angstrom": {"Ga77–As85": 3.96, "As83–In91": 3.24, "As85–In91": 3.25, "As85–Ga94": 4.02, "In91–As99": 3.03}}, {"eV_higher": 0.75, "net_spin_moment_mu_B": 0, "new_bonds_angstrom": {"As84–As85": 2.64}, "broken_bonds_angstrom": {"Ga77–As85": 4.07}}]}}, {"charge": "−2", "formation_energy_eV": {"HSE06": 4.27, "HISS": 5.14, "r²SCAN": 3.74}, "in_HSE06": {"net_spin_moment_mu_B": 1, "atoms": [{"atom": "As85", "bonds_angstrom": {"Ga77": 2.466, "Ga94": 2.47, "In91": 2.604}, "bond_angles_degrees": [100.3, 100.8, 103.1], "iao_charge": -0.21, "iao_charge_in_the_clean_stack": -0.17}, {"atom": "As84", "bonds_angstrom": {"Ga96": 2.47, "Ga80": 2.477, "In92": 2.636}, "bond_angles_degrees": [99.0, 100.6, 105.0], "iao_charge": -0.2, "iao_charge_in_the_clean_stack": -0.17}, {"atom": "As70", "bonds_angstrom": {"Ga62": 2.451, "Ga78": 2.469, "In60": 2.598}, "bond_angles_degrees": [99.7, 102.1, 104.6], "iao_charge": -0.2, "iao_charge_in_the_clean_stack": -0.17}, {"atom": "As67", "bonds_angstrom": {"Ga64": 2.491, "Ga79": 2.502, "In59": 2.637}, "bond_angles_degrees": [107.3, 108.4, 114.0], "iao_charge": -0.05, "iao_charge_in_the_clean_stack": -0.17}], "distances_across_the_defect_angstrom": {"As85–As70": 3.5, "As84–As67": 3.6, "As85–As84": 3.7, "As84–As70": 3.74, "As85–As67": 3.91, "As70–As67": 4.0}, "largest_move_of_a_host_atom_angstrom": {"within 5 Å": 0.45, "beyond": 0.12}, "hirshfeld_spins": {"As67": 0.52}, "hyperfine_couplings_MHz": [{"atom": "As67", "isotope": "As-75", "isotropic": 324.6, "principal_values": [144.1, 146.2, 683.7]}, {"atom": "As84", "isotope": "As-75", "isotropic": 205.0, "principal_values": [186.8, 188.7, 239.6]}, {"atom": "As71", "isotope": "As-75", "isotropic": 24.1, "principal_values": [4.2, 5.0, 63.1]}, {"atom": "As55", "isotope": "As-75", "isotropic": 28.8, "principal_values": [14.4, 15.1, 56.9]}], "localised_orbitals": [{"eV": -0.07, "spin": "up", "filling": 1.0, "share_on_the_near_atoms": 0.41, "largest_shares": {"As84": 0.14, "As85": 0.1, "Ga80": 0.03, "As104": 0.03}}, {"eV": -0.03, "spin": "down", "filling": 1.0, "share_on_the_near_atoms": 0.4, "largest_shares": {"As85": 0.12, "As84": 0.1, "As81": 0.03, "Ga77": 0.02}}, {"eV": 0.2, "spin": "up", "filling": 1.0, "share_on_the_near_atoms": 0.53, "largest_shares": {"As70": 0.21, "As85": 0.12, "As54": 0.04, "In91": 0.04}}, {"eV": 0.23, "spin": "down", "filling": 1.0, "share_on_the_near_atoms": 0.56, "largest_shares": {"As70": 0.21, "As85": 0.12, "In91": 0.04, "As54": 0.04}}, {"eV": 0.9, "spin": "down", "filling": 0.0, "share_on_the_near_atoms": 0.67, "largest_shares": {"As67": 0.42}}], "included_correction_for_periodic_images_eV": 0.11, "near_atoms_angstrom": {"As84": [1.43, 1.18, 1.17], "As85": [-1.37, -1.25, 1.2], "As70": [-1.43, 1.25, -1.25], "As67": [1.59, -1.38, -1.36], "In92": [0.07, 2.79, 2.76], "Ga94": [-2.86, -0.09, 2.79], "In60": [-0.11, 2.87, -2.79], "In91": [-0.09, -2.85, 2.82], "In59": [-0.03, -2.86, -2.81], "Ga96": [2.89, 0.05, 2.81], "Ga77": [-2.87, -2.86, 0.09], "Ga80": [2.88, 2.86, 0.07], "Ga62": [-2.91, 0.11, -2.84], "Ga78": [-2.88, 2.87, -0.09], "Ga64": [2.95, 0.04, -2.89], "Ga79": [2.96, -2.94, 0.05], "As65": [-4.28, -1.46, -1.46]}}, "change of HSE06's formation energy in a cell of twice the area, eV": 0.05, "higher_forms_without_the_electronic_search": {"r²SCAN": [{"eV_higher": 1.14, "net_spin_moment_mu_B": 1, "new_bonds_angstrom": {"As67–As84": 2.79, "As70–As84": 2.47, "Ga80–In92": 2.78, "As84–As85": 2.47, "In92–Ga96": 2.75}, "broken_bonds_angstrom": {"Ga80–As84": 3.98, "As84–Ga96": 4.06, "As86–In92": 3.29, "In92–As102": 3.1}}, {"eV_higher": 1.32, "net_spin_moment_mu_B": 1, "new_bonds_angstrom": {"In60–Ga62": 2.81, "In60–Ga78": 2.77, "As67–As70": 2.48, "As70–As84": 2.5, "As70–As85": 2.67}, "broken_bonds_angstrom": {"As52–In60": 3.07, "In60–As68": 3.07, "Ga62–As70": 3.88, "As70–Ga78": 4.0}}]}}, {"charge": "−3", "formation_energy_eV": {"HSE06": 4.87, "HISS": 5.96, "r²SCAN": 4.16}, "in_HSE06": {"net_spin_moment_mu_B": 0, "atoms": [{"atom": "As85", "bonds_angstrom": {"Ga94": 2.462, "Ga77": 2.475, "In91": 2.603}, "bond_angles_degrees": [99.9, 101.9, 103.8], "iao_charge": -0.19, "iao_charge_in_the_clean_stack": -0.17}, {"atom": "As84", "bonds_angstrom": {"Ga96": 2.462, "Ga80": 2.475, "In92": 2.603}, "bond_angles_degrees": [99.9, 101.9, 103.8], "iao_charge": -0.19, "iao_charge_in_the_clean_stack": -0.17}, {"atom": "As70", "bonds_angstrom": {"Ga62": 2.457, "Ga78": 2.457, "In60": 2.6}, "bond_angles_degrees": [100.2, 101.6, 105.2], "iao_charge": -0.2, "iao_charge_in_the_clean_stack": -0.17}, {"atom": "As67", "bonds_angstrom": {"Ga64": 2.457, "Ga79": 2.457, "In59": 2.6}, "bond_angles_degrees": [100.2, 101.6, 105.2], "iao_charge": -0.2, "iao_charge_in_the_clean_stack": -0.17}], "distances_across_the_defect_angstrom": {"As85–As70": 3.48, "As84–As67": 3.48, "As85–As84": 3.69, "As85–As67": 3.72, "As84–As70": 3.72, "As70–As67": 3.82}, "largest_move_of_a_host_atom_angstrom": {"within 5 Å": 0.42, "beyond": 0.1}, "localised_orbitals": [{"eV": 0.15, "spin": "both", "filling": 1.0, "share_on_the_near_atoms": 0.45, "largest_shares": {"As85": 0.13, "As84": 0.12, "Ga77": 0.03, "Ga80": 0.03}}, {"eV": 0.4, "spin": "both", "filling": 1.0, "share_on_the_near_atoms": 0.59, "largest_shares": {"As84": 0.11, "As85": 0.11, "As70": 0.1, "As67": 0.1}}, {"eV": 0.47, "spin": "both", "filling": 1.0, "share_on_the_near_atoms": 0.54, "largest_shares": {"As67": 0.15, "As70": 0.15, "As66": 0.04, "As71": 0.04}}], "included_correction_for_periodic_images_eV": 0.25, "near_atoms_angstrom": {"As85": [-1.38, -1.23, 1.21], "As84": [1.38, 1.23, 1.21], "As70": [-1.44, 1.26, -1.22], "As67": [1.44, -1.26, -1.22], "In60": [-0.09, 2.84, -2.78], "In59": [0.09, -2.84, -2.78], "In91": [-0.08, -2.85, 2.79], "In92": [0.08, 2.85, 2.79], "Ga94": [-2.87, -0.07, 2.78], "Ga96": [2.87, 0.07, 2.79], "Ga77": [-2.86, -2.85, 0.07], "Ga80": [2.86, 2.85, 0.07], "Ga62": [-2.89, 0.1, -2.83], "Ga64": [2.89, -0.1, -2.83], "Ga78": [-2.89, 2.88, -0.1], "Ga79": [2.89, -2.88, -0.1], "As65": [-4.3, -1.46, -1.46]}}, "change of HSE06's formation energy in a cell of twice the area, eV": -0.02}], "agreement_of_the_functionals": {"formation_energies_of_one_sign": "7 of 7"}, "run_times": ["r²SCAN relaxation in our DFT code (192 atoms): 98 s on 16 vCPUs (AMD EPYC).", "search of the defect's forms with the learned potential PET-MAD, 2 runs (191 atoms): 138 to 242 s each on 16 vCPUs (AMD EPYC).", "r²SCAN single point with a search for lower states in our DFT code (192 atoms): 137 s on 32 vCPUs (AMD EPYC).", "r²SCAN rough single points on the proposed forms in our DFT code, 6 runs (191 atoms): 216 to 701 s each on 16 vCPUs (AMD EPYC 9755, Intel Xeon 6975P-C, Intel Xeon Platinum 8175M).", "r²SCAN relaxation in our DFT code, 73 runs (191 to 192 atoms): 12 to 62 s each on one H100.", "relaxations with a learned potential, and not DFT, 12 runs (191 atoms): 4 to 9 s each on one shared H100.", "r²SCAN single point with a search for lower states in our DFT code, 7 runs (191 atoms): 17 to 42 s each on one H100.", "HSE06 relaxation in our DFT code (192 atoms): 211 s on 32 vCPUs (AMD EPYC).", "HSE06 single point with a search for lower states in our DFT code (192 atoms): 59 s on one H200.", "HSE06 relaxation in our DFT code, 20 runs (191 to 384 atoms): 22 to 194 s each on one H100.", "HSE06 single point with a search for lower states in our DFT code, 17 runs (191 atoms): 61 to 135 s each on one H100.", "HISS single point with a search for lower states in our DFT code, 8 runs (191 to 192 atoms): 76 to 139 s each on one H100.", "TASK single point with a search for lower states in our DFT code, 7 runs (191 atoms): 16 to 34 s each on one H100.", "TASK single point with a search for lower states in our DFT code (192 atoms): 144 s on 32 vCPUs (AMD EPYC)."]}